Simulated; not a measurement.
{"material": "amorphous Ta₀.₈Ba₀.₂O₂.₂ on SiGe₃", "family": "amorphous insulators on silicon, germanium and other cubic channels", "design": {"channel": "SiGe3", "host": "Ta", "guest": "Ba", "share": 0.2, "nitrogen": 0}, "what": "one periodic stack of amorphous Ta₀.₈Ba₀.₂O₂.₂ and SiGe₃(001), with two interfaces", "formula": "Ba7Ta28Ge64O93Si24", "method": "A stack is periodic, with two abrupt interfaces on SiGe₃(001), and has no native oxide, interlayer, hydrogen or fixed charge. The insulator has just enough extra anions to take the electrons of the faces' cut bonds. The channel is an unstrained, ordered cell of eight atoms, and not a random alloy. The insulator was melted and quenched between the faces by the learned potential PET-MAD, with every mass set to 25 u, under restraints that keep the channel whole, its back bonds free of anions, the anions apart and the film unpolarised. Then r²SCAN relaxed it for up to about eight steps at one k-point, with the channel's inner planes held, and lined up the two sides by the potentials at their atoms. The insulator's edges are medians over 6 cells of the glass alone, which PET-MAD quenched and r²SCAN relaxed. They are from PBE0 with 1/ε∞ of exact exchange, in one snapshot of PET-MAD's zero-point and 300 K vibrations. The channel's edges are HSE06's at r²SCAN's lattice, with the valence edge raised as spin–orbit coupling raises r²SCAN's. The code is our DFT code, but for the channel's lattice and spin–orbit shift and the glass's ε∞, which are VASP's.", "check_against_measurements": {"summary": "This method failed its check, against internal photoemission from one group on 12 channels and photoemission from seven groups on silicon. Between channels, a change in the insulator's conduction edge over the channel's valence edge was 0.68 eV off (root mean square), where 0.5 was allowed and predicting no change gives 0.70. A change of insulator was 0.69 eV off for electrons, against 0.64, and 0.87 for holes, against 0.92. Without silica, both were about twice as far off as predicting no change. Against internal photoemission, the conduction edges of insulators other than silica lay 0.5 eV too low on silicon, on average, and 0.5 eV too high on germanium. Barriers for holes were 0.7 eV too high on average, and Al₂O₃'s and HfO₂'s on silicon 0.9 to 2.3 eV too high. Nine of the alloy channels weren't compared, SiGe among them. The channel's gap, which the barrier for electrons subtracts, is unchecked, as are the density, the permittivity and the bonds.", "properties": {}}, "caveats": ["The potential feels no long-range field, and it sets where the ions near the interface end up, and so the interface's dipole. Melting eight pairs again in r²SCAN moved their mean barriers by up to 0.7 eV, and the standard errors leave that out.", "A stack has a gap if r²SCAN gives it over 0.3 eV at its one k-point. The others are averaged in, and the mean is unsound if they are the majority.", "By our own rule, a cell is partly crystallised if its cations' strongest Bragg peak is over half a perfect crystal's. Glassy ones have 0.15 to 0.4 of it, and some lie between.", "The hybrid's gaps of these glasses can miss those of real films by about 2 eV either way. Silica's is 9.9 eV against a measured 8.9 (Afanas'ev and Stesmans, 2000)."], "this_stack": {"electron_barrier_ev": 1.234, "hole_barrier_ev": 3.651, "r2scan_gap_at_one_k_point_ev": 0.952}, "mean_of_all_stacks": {"electron_barrier_ev": 1.442, "hole_barrier_ev": 3.443, "percent_with_a_gap": 100.0}, "partly_crystallised": false, "strongest_bragg_peak_of_the_cations": 0.254, "mean_atom_of_the_channel_faces": {"bonds_to_insulator_anions": 2.125, "bonds_to_insulator_cations": 0.0, "bonds_along_the_face": 0.0, "share_with_under_four_bonds": 0.0}, "largest_force_left_ev_angstrom": 0.09, "quench_ps": 13.8, "structure_from_learned_potential": {"lattice_angstrom": [[11.229, 0.0, 0.0], [0.0, 11.229, 0.0], [0.0, 0.0, 33.227]], "sites_fractional": [["Ge", 0.9705, 0.9594, 0.424], ["Ge", 0.2699, 0.2655, 0.4201], ["Ge", 0.9897, 0.4859, 0.4226], ["Ge", 0.2647, 0.7681, 0.4255], ["Ge", 0.4798, 0.9818, 0.4167], ["Ge", 0.7762, 0.2734, 0.4209], ["Ge", 0.4814, 0.4693, 0.4314], ["Ge", 0.7594, 0.7489, 0.4264], ["Ge", 0.3708, 0.1238, 0.3761], ["Ge", 0.3684, 0.6096, 0.3841], ["Ge", 0.8708, 0.1139, 0.3821], ["Ge", 0.8704, 0.6178, 0.3799], ["Si", 0.125, 0.3752, 0.3799], ["Si", 0.1241, 0.8713, 0.3808], ["Si", 0.6241, 0.3799, 0.3816], ["Si", 0.6291, 0.8686, 0.3816], ["Si", 0.2428, 0.9968, 0.3381], ["Si", 0.2453, 0.4978, 0.3385], ["Si", 0.7455, 0.9953, 0.3392], ["Si", 0.7448, 0.4983, 0.3384], ["Ge", 0.0002, 0.2451, 0.34], ["Ge", 0.999, 0.7475, 0.3392], ["Ge", 0.5043, 0.2525, 0.3385], ["Ge", 0.4966, 0.7435, 0.3413], ["Ge", 0.1264, 0.1236, 0.2957], ["Ge", 0.3736, 0.3764, 0.2957], ["Ge", 0.1264, 0.6236, 0.2957], ["Ge", 0.3736, 0.8764, 0.2957], ["Ge", 0.6264, 0.1236, 0.2957], ["Ge", 0.8736, 0.3764, 0.2957], ["Ge", 0.6264, 0.6236, 0.2957], ["Ge", 0.8736, 0.8764, 0.2957], ["Ge", 0.0014, 0.9986, 0.2525], ["Ge", 0.2486, 0.2514, 0.2525], ["Ge", 0.0014, 0.4986, 0.2525], ["Ge", 0.2486, 0.7514, 0.2525], ["Ge", 0.5014, 0.9986, 0.2525], ["Ge", 0.7486, 0.2514, 0.2525], ["Ge", 0.5014, 0.4986, 0.2525], ["Ge", 0.7486, 0.7514, 0.2525], ["Ge", 0.3736, 0.1236, 0.2103], ["Ge", 0.3736, 0.6236, 0.2103], ["Ge", 0.8736, 0.1236, 0.2103], ["Ge", 0.8736, 0.6236, 0.2103], ["Si", 0.1264, 0.3764, 0.2103], ["Si", 0.1264, 0.8764, 0.2103], ["Si", 0.6264, 0.3764, 0.2103], ["Si", 0.6264, 0.8764, 0.2103], ["Si", 0.2486, 0.9986, 0.169], ["Si", 0.2486, 0.4986, 0.169], ["Si", 0.7486, 0.9986, 0.169], ["Si", 0.7486, 0.4986, 0.169], ["Ge", 0.0014, 0.2514, 0.169], ["Ge", 0.0014, 0.7514, 0.169], ["Ge", 0.5014, 0.2514, 0.169], ["Ge", 0.5014, 0.7514, 0.169], ["Ge", 0.1264, 0.1236, 0.1267], ["Ge", 0.3736, 0.3764, 0.1267], ["Ge", 0.1264, 0.6236, 0.1267], ["Ge", 0.3736, 0.8764, 0.1267], ["Ge", 0.6264, 0.1236, 0.1267], ["Ge", 0.8736, 0.3764, 0.1267], ["Ge", 0.6264, 0.6236, 0.1267], ["Ge", 0.8736, 0.8764, 0.1267], ["Ge", 0.0012, 0.0027, 0.0825], ["Ge", 0.247, 0.2498, 0.0843], ["Ge", 0.997, 0.5046, 0.0852], ["Ge", 0.2444, 0.7508, 0.0823], ["Ge", 0.4987, 0.0048, 0.0848], ["Ge", 0.7491, 0.2521, 0.0801], ["Ge", 0.5066, 0.5009, 0.0813], ["Ge", 0.7483, 0.7518, 0.0844], ["Ge", 0.3674, 0.1211, 0.042], ["Ge", 0.3739, 0.6239, 0.0402], ["Ge", 0.8754, 0.1206, 0.0369], ["Ge", 0.8446, 0.5969, 0.0441], ["Si", 0.1276, 0.3838, 0.046], ["Si", 0.1155, 0.8739, 0.0401], ["Si", 0.6327, 0.3846, 0.035], ["Si", 0.6308, 0.8891, 0.045], ["Si", 0.2714, 0.9688, 0.0026], ["Si", 0.2645, 0.4777, 0.0029], ["Si", 0.7251, 0.0157, 0.9971], ["Si", 0.7629, 0.4353, 0.977], ["Ge", 0.9932, 0.2813, 0.0017], ["Ge", 0.9452, 0.7569, 0.009], ["Ge", 0.4732, 0.2703, 0.0018], ["Ge", 0.4913, 0.7793, 0.006], ["O", 0.0998, 0.2119, 0.5335], ["O", 0.4795, 0.847, 0.8248], ["O", 0.8373, 0.8198, 0.906], ["Ta", 0.1189, 0.1111, 0.926], ["O", 0.9768, 0.8277, 0.7566], ["O", 0.8216, 0.3448, 0.6435], ["O", 0.76, 0.6969, 0.7088], ["O", 0.1258, 0.9626, 0.5449], ["O", 0.0442, 0.271, 0.6055], ["O", 0.0984, 0.3652, 0.799], ["O", 0.9884, 0.0142, 0.9196], ["O", 0.9024, 0.4058, 0.9864], ["Ta", 0.9477, 0.4268, 0.7899], ["O", 0.3855, 0.8681, 0.4342], ["O", 0.808, 0.813, 0.9851], ["O", 0.5761, 0.8702, 0.6158], ["O", 0.698, 0.1122, 0.6467], ["O", 0.492, 0.2347, 0.9493], ["Ta", 0.1503, 0.0812, 0.5019], ["O", 0.7289, 0.0145, 0.9459], ["O", 0.0289, 0.0235, 0.4695], ["Ta", 0.0461, 0.8589, 0.5909], ["O", 0.2223, 0.1795, 0.462], ["O", 0.8945, 0.811, 0.5827], ["O", 0.199, 0.136, 0.8796], ["O", 0.4862, 0.5016, 0.5469], ["O", 0.6918, 0.9385, 0.8583], ["Ta", 0.5916, 0.5878, 0.5076], ["Ta", 0.5571, 0.2264, 0.7558], ["Ta", 0.107, 0.6247, 0.9279], ["O", 0.47, 0.0834, 0.7608], ["O", 0.4789, 0.5977, 0.4643], ["O", 0.0313, 0.5573, 0.8853], ["O", 0.4898, 0.293, 0.7072], ["Ta", 0.1322, 0.287, 0.7442], ["Ta", 0.6498, 0.1783, 0.9348], ["O", 0.3568, 0.3775, 0.9889], ["Ba", 0.777, 0.8667, 0.6503], ["O", 0.7121, 0.6729, 0.4707], ["O", 0.2769, 0.3937, 0.5881], ["Ba", 0.4026, 0.3334, 0.863], ["O", 0.8622, 0.3352, 0.8267], ["O", 0.3591, 0.8605, 0.7539], ["Ta", 0.2534, 0.8213, 0.5277], ["O", 0.3796, 0.4953, 0.6658], ["Ta", 0.4282, 0.4772, 0.5994], ["O", 0.5262, 0.3628, 0.6151], ["O", 0.4536, 0.9593, 0.6814], ["Ta", 0.4158, 0.7232, 0.7815], ["O", 0.1963, 0.7202, 0.8951], ["Ta", 0.1577, 0.6294, 0.842], ["O", 0.9571, 0.347, 0.7411], ["O", 0.2322, 0.1474, 0.6238], ["O", 0.72, 0.3297, 0.9456], ["Ta", 0.6295, 0.7917, 0.8393], ["O", 0.8853, 0.3735, 0.4393], ["Ta", 0.6754, 0.3173, 0.5118], ["O", 0.5794, 0.7555, 0.9616], ["Ta", 0.4183, 0.4484, 0.7163], ["O", 0.5848, 0.4109, 0.4744], ["O", 0.2006, 0.5283, 0.9619], ["Ta", 0.6784, 0.6354, 0.7494], ["O", 0.737, 0.2226, 0.4707], ["O", 0.7201, 0.4838, 0.5262], ["O", 0.6137, 0.7117, 0.5458], ["Ba", 0.2911, 0.7841, 0.6668], ["O", 0.1615, 0.9903, 0.6881], ["O", 0.0684, 0.2476, 0.9543], ["Ta", 0.7304, 0.728, 0.9389], ["Ta", 0.4883, 0.7902, 0.578], ["O", 0.5526, 0.2168, 0.5312], ["Ba", 0.2065, 0.9684, 0.8106], ["O", 0.675, 0.9772, 0.7262], ["O", 0.515, 0.06, 0.4626], ["O", 0.0379, 0.5578, 0.4642], ["O", 0.9239, 0.9994, 0.8395], ["O", 0.0116, 0.0121, 0.6177], ["Ta", 0.2039, 0.2464, 0.5792], ["O", 0.76, 0.5667, 0.9533], ["O", 0.7982, 0.1605, 0.892], ["Ta", 0.7162, 0.2582, 0.8483], ["O", 0.13, 0.739, 0.5544], ["Ta", 0.8993, 0.3468, 0.5922], ["O", 0.2011, 0.7763, 0.4746], ["O", 0.9374, 0.4931, 0.5786], ["O", 0.0913, 0.7851, 0.6368], ["O", 0.3719, 0.3608, 0.4448], ["O", 0.6758, 0.1831, 0.8], ["O", 0.2203, 0.0313, 0.9617], ["Ba", 0.8662, 0.0433, 0.7649], ["O", 0.6379, 0.1354, 0.9952], ["O", 0.1356, 0.1403, 0.7665], ["O", 0.2765, 0.3729, 0.7378], ["O", 0.3034, 0.9869, 0.5018], ["O", 0.6419, 0.7062, 0.8873], ["Ba", 0.4826, 0.1044, 0.6204], ["O", 0.4483, 0.6511, 0.6095], ["Ta", 0.0921, 0.1007, 0.6589], ["O", 0.3267, 0.1681, 0.5488], ["O", 0.566, 0.6486, 0.8041], ["O", 0.5818, 0.1759, 0.8828], ["O", 0.2692, 0.7247, 0.8134], ["O", 0.7622, 0.7767, 0.8003], ["Ta", 0.5157, 0.9407, 0.7305], ["O", 0.3737, 0.8758, 0.9885], ["O", 0.7151, 0.2402, 0.7256], ["O", 0.3722, 0.5961, 0.7478], ["Ta", 0.9292, 0.7262, 0.7942], ["O", 0.3302, 0.864, 0.5846], ["O", 0.8287, 0.5659, 0.7775], ["Ta", 0.842, 0.9844, 0.8855], ["O", 0.1156, 0.2485, 0.6895], ["O", 0.3945, 0.7382, 0.5258], ["Ba", 0.917, 0.6491, 0.5196], ["O", 0.7991, 0.2786, 0.5531], ["O", 0.4818, 0.3338, 0.7867], ["Ta", 0.4518, 0.0818, 0.5145], ["O", 0.6331, 0.3899, 0.8562], ["O", 0.2534, 0.507, 0.8534], ["O", 0.0089, 0.7086, 0.9616], ["O", 0.9216, 0.1159, 0.6863], ["O", 0.5852, 0.5132, 0.7281], ["O", 0.5138, 0.9698, 0.5461], ["O", 0.8729, 0.8502, 0.4461], ["Ta", 0.7878, 0.21, 0.6762], ["O", 0.0415, 0.582, 0.7979], ["O", 0.5556, 0.7682, 0.7418], ["O", 0.0255, 0.7717, 0.8364]]}, "structure_after_r2scan": {"lattice_angstrom": [[11.229, 0.0, 0.0], [0.0, 11.229, 0.0], [0.0, 0.0, 33.227]], "sites_fractional": [["Ge", 0.9764, 0.963, 0.4222], ["Ge", 0.2742, 0.2679, 0.4176], ["Ge", 0.9942, 0.4877, 0.4206], ["Ge", 0.2698, 0.769, 0.4217], ["Ge", 0.4837, 0.9836, 0.4155], ["Ge", 0.7803, 0.2753, 0.4194], ["Ge", 0.485, 0.4723, 0.4282], ["Ge", 0.7636, 0.7546, 0.4238], ["Ge", 0.3737, 0.1241, 0.3754], ["Ge", 0.371, 0.6099, 0.3827], ["Ge", 0.8731, 0.1151, 0.3815], ["Ge", 0.8734, 0.6195, 0.3792], ["Si", 0.1283, 0.3766, 0.3792], ["Si", 0.1273, 0.8734, 0.3799], ["Si", 0.6284, 0.3809, 0.3813], ["Si", 0.6315, 0.8722, 0.3807], ["Si", 0.2448, 0.9985, 0.3371], ["Si", 0.2472, 0.4992, 0.3374], ["Si", 0.7477, 0.997, 0.3382], ["Si", 0.7474, 0.5002, 0.3377], ["Ge", 0.0024, 0.247, 0.3393], ["Ge", 0.0005, 0.7494, 0.3383], ["Ge", 0.5068, 0.2542, 0.3379], ["Ge", 0.4982, 0.7457, 0.3404], ["Ge", 0.1264, 0.1236, 0.2957], ["Ge", 0.3736, 0.3764, 0.2957], ["Ge", 0.1264, 0.6236, 0.2957], ["Ge", 0.3736, 0.8764, 0.2957], ["Ge", 0.6264, 0.1236, 0.2957], ["Ge", 0.8736, 0.3764, 0.2957], ["Ge", 0.6264, 0.6236, 0.2957], ["Ge", 0.8736, 0.8764, 0.2957], ["Ge", 0.0014, 0.9986, 0.2525], ["Ge", 0.2486, 0.2514, 0.2525], ["Ge", 0.0014, 0.4986, 0.2525], ["Ge", 0.2486, 0.7514, 0.2525], ["Ge", 0.5014, 0.9986, 0.2525], ["Ge", 0.7486, 0.2514, 0.2525], ["Ge", 0.5014, 0.4986, 0.2525], ["Ge", 0.7486, 0.7514, 0.2525], ["Ge", 0.3736, 0.1236, 0.2103], ["Ge", 0.3736, 0.6236, 0.2103], ["Ge", 0.8736, 0.1236, 0.2103], ["Ge", 0.8736, 0.6236, 0.2103], ["Si", 0.1264, 0.3764, 0.2103], ["Si", 0.1264, 0.8764, 0.2103], ["Si", 0.6264, 0.3764, 0.2103], ["Si", 0.6264, 0.8764, 0.2103], ["Si", 0.2486, 0.9986, 0.169], ["Si", 0.2486, 0.4986, 0.169], ["Si", 0.7486, 0.9986, 0.169], ["Si", 0.7486, 0.4986, 0.169], ["Ge", 0.0014, 0.2514, 0.169], ["Ge", 0.0014, 0.7514, 0.169], ["Ge", 0.5014, 0.2514, 0.169], ["Ge", 0.5014, 0.7514, 0.169], ["Ge", 0.1264, 0.1236, 0.1267], ["Ge", 0.3736, 0.3764, 0.1267], ["Ge", 0.1264, 0.6236, 0.1267], ["Ge", 0.3736, 0.8764, 0.1267], ["Ge", 0.6264, 0.1236, 0.1267], ["Ge", 0.8736, 0.3764, 0.1267], ["Ge", 0.6264, 0.6236, 0.1267], ["Ge", 0.8736, 0.8764, 0.1267], ["Ge", 0.0024, 0.0003, 0.0823], ["Ge", 0.2491, 0.2469, 0.0846], ["Ge", 0.9976, 0.5038, 0.0852], ["Ge", 0.2453, 0.749, 0.0823], ["Ge", 0.5005, 0.0026, 0.0841], ["Ge", 0.7493, 0.2511, 0.0801], ["Ge", 0.5079, 0.4999, 0.0809], ["Ge", 0.7525, 0.7493, 0.0841], ["Ge", 0.3667, 0.1173, 0.0409], ["Ge", 0.3738, 0.6217, 0.0393], ["Ge", 0.8769, 0.1203, 0.0363], ["Ge", 0.8434, 0.5912, 0.0426], ["Si", 0.1288, 0.3813, 0.0466], ["Si", 0.1155, 0.8695, 0.0391], ["Si", 0.6339, 0.3813, 0.0342], ["Si", 0.6335, 0.8843, 0.044], ["Si", 0.2711, 0.9638, 0.0022], ["Si", 0.2668, 0.4707, 0.0033], ["Si", 0.7256, 0.0168, 0.9972], ["Si", 0.7629, 0.4282, 0.9766], ["Ge", 0.9944, 0.2808, 0.0026], ["Ge", 0.951, 0.7445, 0.0071], ["Ge", 0.4754, 0.2659, 0.0017], ["Ge", 0.4914, 0.7774, 0.0053], ["O", 0.1029, 0.2087, 0.5327], ["O", 0.4723, 0.8247, 0.8252], ["O", 0.8312, 0.817, 0.9046], ["Ta", 0.1175, 0.1089, 0.9267], ["O", 0.9905, 0.8167, 0.7595], ["O", 0.8396, 0.3376, 0.6461], ["O", 0.7614, 0.7209, 0.7091], ["O", 0.1367, 0.9618, 0.5427], ["O", 0.0564, 0.3134, 0.5977], ["O", 0.0836, 0.3456, 0.7942], ["O", 0.9872, 0.0135, 0.9157], ["O", 0.9042, 0.4018, 0.9841], ["Ta", 0.9343, 0.4095, 0.7828], ["O", 0.3943, 0.8634, 0.4305], ["O", 0.8096, 0.796, 0.9833], ["O", 0.5827, 0.8748, 0.6137], ["O", 0.7153, 0.1098, 0.6476], ["O", 0.4957, 0.2355, 0.9482], ["Ta", 0.1594, 0.0845, 0.5], ["O", 0.7391, 0.0136, 0.9461], ["O", 0.0372, 0.0261, 0.4677], ["Ta", 0.0526, 0.8585, 0.5858], ["O", 0.229, 0.1834, 0.4604], ["O", 0.8998, 0.8214, 0.5751], ["O", 0.2021, 0.1471, 0.8827], ["O", 0.4964, 0.5064, 0.5463], ["O", 0.6913, 0.9304, 0.8536], ["Ta", 0.5957, 0.5926, 0.5052], ["Ta", 0.5571, 0.1986, 0.7463], ["Ta", 0.1058, 0.6068, 0.9268], ["O", 0.4287, 0.0852, 0.7539], ["O", 0.4826, 0.5986, 0.4621], ["O", 0.0372, 0.5285, 0.8843], ["O", 0.5009, 0.2698, 0.6965], ["Ta", 0.1349, 0.2753, 0.7411], ["Ta", 0.6516, 0.1725, 0.9337], ["O", 0.359, 0.3727, 0.9872], ["Ba", 0.7877, 0.8638, 0.643], ["O", 0.7134, 0.6812, 0.4682], ["O", 0.2996, 0.3875, 0.5872], ["Ba", 0.3889, 0.3075, 0.877], ["O", 0.8381, 0.3153, 0.8161], ["O", 0.3428, 0.8422, 0.7529], ["Ta", 0.2613, 0.8218, 0.5237], ["O", 0.3988, 0.4784, 0.6644], ["Ta", 0.446, 0.4735, 0.5995], ["O", 0.5527, 0.3631, 0.6113], ["O", 0.435, 0.9454, 0.6775], ["Ta", 0.4128, 0.7074, 0.7804], ["O", 0.2035, 0.6865, 0.8916], ["Ta", 0.157, 0.5961, 0.8403], ["O", 0.9552, 0.3389, 0.733], ["O", 0.2264, 0.1455, 0.6212], ["O", 0.7255, 0.3204, 0.9442], ["Ta", 0.6283, 0.7811, 0.8377], ["O", 0.8897, 0.3752, 0.4367], ["Ta", 0.6801, 0.3227, 0.5105], ["O", 0.5771, 0.7534, 0.9592], ["Ta", 0.4344, 0.4263, 0.7158], ["O", 0.5874, 0.4138, 0.4736], ["O", 0.2, 0.5168, 0.9619], ["Ta", 0.6773, 0.6387, 0.7455], ["O", 0.7421, 0.2278, 0.4699], ["O", 0.7281, 0.4918, 0.5213], ["O", 0.6202, 0.7152, 0.5448], ["Ba", 0.2871, 0.7605, 0.661], ["O", 0.1737, 0.9713, 0.6852], ["O", 0.0686, 0.2435, 0.9554], ["Ta", 0.728, 0.7202, 0.9389], ["Ta", 0.4943, 0.7906, 0.5767], ["O", 0.5595, 0.2176, 0.5298], ["Ba", 0.1685, 0.9354, 0.8034], ["O", 0.6317, 0.0094, 0.7291], ["O", 0.5183, 0.06, 0.4616], ["O", 0.0422, 0.5574, 0.4628], ["O", 0.9254, 0.982, 0.8369], ["O", 0.0175, 0.012, 0.6152], ["Ta", 0.2072, 0.2497, 0.5779], ["O", 0.7537, 0.5565, 0.9514], ["O", 0.7911, 0.1507, 0.8866], ["Ta", 0.6969, 0.2413, 0.8435], ["O", 0.1334, 0.7391, 0.5499], ["Ta", 0.8984, 0.3677, 0.5929], ["O", 0.2097, 0.7722, 0.4716], ["O", 0.9094, 0.5211, 0.5838], ["O", 0.0853, 0.7805, 0.6323], ["O", 0.3769, 0.3627, 0.4418], ["O", 0.6469, 0.1575, 0.7984], ["O", 0.2187, 0.0235, 0.9608], ["Ba", 0.8338, 0.0104, 0.7654], ["O", 0.6294, 0.1276, 0.9926], ["O", 0.1406, 0.1281, 0.7617], ["O", 0.2815, 0.3572, 0.733], ["O", 0.3103, 0.9849, 0.4988], ["O", 0.6444, 0.6963, 0.8847], ["Ba", 0.4959, 0.112, 0.6219], ["O", 0.458, 0.6506, 0.609], ["Ta", 0.0984, 0.0845, 0.6592], ["O", 0.326, 0.1673, 0.5449], ["O", 0.573, 0.641, 0.7993], ["O", 0.5754, 0.1604, 0.8826], ["O", 0.2622, 0.6973, 0.8102], ["O", 0.7658, 0.7688, 0.7985], ["Ta", 0.4803, 0.9371, 0.7287], ["O", 0.3747, 0.8734, 0.9869], ["O", 0.7258, 0.227, 0.7263], ["O", 0.3835, 0.5772, 0.7468], ["Ta", 0.9297, 0.7085, 0.7933], ["O", 0.3319, 0.854, 0.5834], ["O", 0.8267, 0.5578, 0.7712], ["Ta", 0.8423, 0.9766, 0.8835], ["O", 0.1145, 0.238, 0.6858], ["O", 0.4065, 0.7454, 0.5225], ["Ba", 0.9181, 0.6513, 0.5161], ["O", 0.8043, 0.2949, 0.5532], ["O", 0.5012, 0.3364, 0.7689], ["Ta", 0.4568, 0.085, 0.5136], ["O", 0.61, 0.3703, 0.851], ["O", 0.2541, 0.4733, 0.8459], ["O", 0.0113, 0.7048, 0.9574], ["O", 0.9307, 0.0909, 0.6884], ["O", 0.5966, 0.5171, 0.7199], ["O", 0.5151, 0.9728, 0.546], ["O", 0.8792, 0.8527, 0.4435], ["Ta", 0.808, 0.2022, 0.6782], ["O", 0.0346, 0.5601, 0.796], ["O", 0.5484, 0.7716, 0.7409], ["O", 0.0195, 0.7443, 0.8376]]}, "definitions": "The barrier for holes is the channel's valence edge less the insulator's, and that for electrons is the insulator's conduction edge less the channel's. By our own rule, the glass's valence edge passes over one filled level for every 20 anions, which in oxides usually puts it 0.2 to 0.7 eV under the highest, and with nitrogen can put it further. Its conduction edge passes over up to as many empty levels that are spread over fewer than ten atoms.", "run_times": ["r²SCAN and HSE06 on the channel's crystal in our DFT code (8 atoms): 227 s on 16 vCPUs (AMD EPYC).", "melt, quench and vibrations of the glass with PET-MAD, 6 runs (96 atoms): 2,279 to 2,693 s each on 4 vCPUs (AMD EPYC).", "r²SCAN relaxation of the glass in our DFT code, 6 runs (96 atoms): 522 to 779 s each on 16 vCPUs (AMD EPYC, Intel Xeon).", "levels of the glass in our DFT code, once with HSE06 and twice with dielectric-dependent PBE0, 6 runs (96 atoms): 203 to 395 s each on 16 vCPUs (AMD EPYC).", "melt and quench of the insulator on the channel with PET-MAD, 10 runs (216 atoms): 884 to 1,114 s each on 16 vCPUs (AMD EPYC, Intel Xeon).", "r²SCAN relaxation of the stack in our DFT code, 10 runs (216 atoms): 244 to 670 s each on 16 vCPUs (AMD EPYC, Intel Xeon)."]}